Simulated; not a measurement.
{"material": "Co(0001) on LiYF₄(101) (scheelite structure)", "family": "metal films on oxides and halides", "design": {"metal": "Co(0001)", "substrate": "LiYF4(101)"}, "interface": "Co(0001) on LiYF₄(101) (scheelite structure)", "metal_structure": "hcp", "model": "A clean film on a clean face, at 0 K. It is strained to a common cell with at least six of its atoms to a layer, and never to a smaller one or a multiple of that, even where the two lattices match, so it usually meets the face at many different sites. The work of adhesion is the work to part them, or twice the metal's surface energy if that is less. The contact angle follows from it by the Young–Dupré equation.", "method": "r²SCAN+rVV10 with PAW at 450 eV, in the DFT code. The learned potential PET-MAD searched for the face's reconstruction and the film's placing, and DFT relaxed the lowest that it found, with the ceramic's lower half held and the film's outer layers rigid. There is no dipole correction. Each material's crystal and surface energy, and an insulator's band edges, were calculated once beforehand, and aren't among this design's timed runs.", "check_against_measurements": {"summary": "The work of adhesion was compared with published wetting, mostly read at second hand (Harding 1970, Ogino 1973, Li 1992, Gladkikh 2015, and others). Nearly all is of liquid drops, whose works were divided by 0.78, the median ratio of the liquids' measured tensions to the calculated surface energies. On 46 pairs, changes were 0.73 J/m² off, against 0.84 for predicting none, but changes of substrate alone were no better than predicting none, and Fe, Co and Ni on silica came out about 1 J/m² too low. So the least change is supported only for a change of metal. A single contact angle, fitted to all pairs, does better, at 0.60. Pairs that reacted in the laboratory were left out, though some are allowed here, such as Ti on MgO. The angle was not scored, and the height and the barrier are unchecked. Three pairs that were found later, on Y₂O₃ and BaTiO₃, were missed by 0.4 to 0.6 J/m², and leave those figures nearly as they are. Only 16 of the listed crystals were compared, so the rest are unchecked, as are films of Sb, Bi and compounds.", "properties": {"work of adhesion": {"bar": "missed, with an error in a change of 0.73 J/m² where at most 0.45 was allowed, and 73% of signs right where 80% were needed", "least_change_taken_as_resolved": "0.8 J/m²"}}, "failed": {"a work of adhesion's change between two substrates": "an error in a change of 0.68 J/m², against a bar of 0.45 and 0.60 for predicting no change"}}, "warnings": ["The pair was screened for reactions by a potential with no spin, which can miss this metal's."], "work_of_adhesion_J_per_m2": 0.51, "work_to_part_J_per_m2": 0.51, "work_to_part_before_sides_relax_J_per_m2": 0.66, "work_to_part_by_PET_MAD_J_per_m2": 0.46, "given_back_as_sides_relax_J_per_m2": {"film": 0.07, "ceramic": 0.07}, "contact_angle_degrees": 143, "metal_surface_energy_J_per_m2": 2.55, "ceramic_surface_energy_mean_of_both_faces_J_per_m2": 0.81, "first_layer_above_highest_ceramic_atom_angstrom": 2.18, "first_layer_to_nearest_ceramic_atom": {"Co–F": {"least_angstrom": 2.06, "mean_angstrom": 3.0, "film_atoms": 12, "film_atoms_near_the_least": 2, "near_means_within_angstrom": 0.35}, "Co–Li": {"least_angstrom": 2.72, "mean_angstrom": 3.33, "film_atoms": 12, "film_atoms_near_the_least": 4, "near_means_within_angstrom": 0.35}, "Co–Y": {"least_angstrom": 3.7, "mean_angstrom": 4.21, "film_atoms": 12, "film_atoms_near_the_least": 5, "near_means_within_angstrom": 0.35}}, "in_the_top_angstrom_of_a_cell_of_the_bare_face": "2 F and 1 Li", "area_angstrom2": 60.9, "film_principal_strains": [0.0117, -0.0464], "angle_as_laid_between_film_shortest_in_plane_bond_and_face_shortest_repeat_degrees": 24.8, "k_mesh": [4, 3, 1], "electron_barrier_with_HSE06_edges_eV": 4.39, "ceramic_HSE06_gap_on_its_mesh_eV": 10.41, "barrier_range_over_the_middle_atoms_eV": 0.4, "barrier_definition": "The bulk's HSE06 conduction edge, lined up on the electrostatic potential at the slab's middle atoms, less the slab's r²SCAN+rVV10 Fermi level. The range is the span of those atoms' line-ups. That span is between single sites of a thin, relaxed slab, and isn't the mean's error. In 173 test designs the innermost atoms alone moved the mean by at most about 0.25 eV.", "bulk_HSE06_and_r2SCAN_edges_seconds_on_16_CPUs": 134, "crystals": ["LiYF₄ is indexed in I41/a, with a = 5.135 Å, c = 10.692 Å, as DFT relaxed it. It started from the Crystallography Open Database's entry 2001129, which PET-MAD relaxed first."], "structure_relaxed_by_PET_MAD": {"cell_angstrom": [[-4.423, 4.712, 0.0], [-8.502, -4.712, 0.0], [0.0, 0.0, 27.631]], "elements": ["F", "F", "Li", "Li", "F", "F", "F", "F", "F", "F", "Y", "Y", "Y", "Y", "F", "F", "F", "F", "F", "F", "Li", "Li", "F", "F", "F", "F", "Li", "Li", "F", "F", "F", "F", "F", "F", "Y", "Y", "Y", "Y", "F", "F", "F", "F", "F", "F", "Li", "Li", "F", "F", "Co", "Co", "Co", "Co", "Co", "Co", "Co", "Co", "Co", "Co", "Co", "Co", "Co", "Co", "Co", "Co", "Co", "Co", "Co", "Co", "Co", "Co", "Co", "Co", "Co", "Co", "Co", "Co", "Co", "Co", "Co", "Co", "Co", "Co", "Co", "Co", "Co", "Co", "Co", "Co", "Co", "Co", "Co", "Co", "Co", "Co", "Co", "Co"], "positions_angstrom": [[-7.404, -1.295, 5.5], [-5.364, 3.417, 5.5], [-12.363, -0.539, 6.134], [-5.9, -0.539, 6.134], [-2.9, 0.321, 6.428], [-9.362, 0.321, 6.428], [-11.084, -1.735, 6.702], [-4.621, -1.735, 6.702], [-5.528, 1.091, 6.956], [-7.568, -3.621, 6.956], [-8.837, -1.708, 7.017], [-6.797, 3.004, 7.017], [-3.58, 1.52, 8.127], [-10.042, 1.52, 8.127], [-4.878, 3.411, 8.118], [-6.918, -1.301, 8.118], [-9.811, -3.22, 8.408], [-7.771, 1.492, 8.408], [-9.506, -0.545, 8.845], [-3.044, -0.545, 8.845], [-0.343, 0.148, 9.305], [-6.805, 0.148, 9.305], [-5.184, 1.01, 9.685], [-7.224, -3.702, 9.685], [-3.154, 2.575, 10.114], [-5.18, -2.137, 10.116], [-10.001, -1.331, 10.459], [-3.52, -1.335, 10.461], [-7.273, -0.615, 10.994], [-5.28, 4.124, 10.966], [-9.054, -2.626, 11.438], [-7.05, 2.036, 11.426], [-3.393, 0.159, 11.632], [-9.816, 0.167, 11.604], [-4.762, 2.025, 11.637], [-6.754, -2.711, 11.64], [-1.517, 0.579, 12.804], [-7.965, 0.5, 12.833], [-2.869, 2.405, 12.856], [-4.866, -2.388, 12.942], [-5.725, 0.559, 13.049], [-7.763, -4.175, 13.015], [-7.358, -1.523, 13.436], [-5.468, 3.247, 13.391], [-11.262, -0.79, 13.844], [-4.726, -0.778, 13.815], [-3.154, 0.122, 14.236], [-9.551, -0.279, 14.199], [-13.722, -0.611, 16.247], [-11.599, -1.792, 16.307], [-13.801, 1.722, 16.231], [-15.872, -1.84, 16.287], [-13.702, -2.968, 16.273], [-15.919, 0.551, 16.134], [-17.993, -2.934, 16.268], [-15.791, -4.145, 16.269], [-18.089, -0.617, 16.358], [-20.15, -4.146, 16.289], [-17.935, -5.312, 16.129], [-20.159, -1.793, 16.207], [-15.146, -0.587, 18.154], [-12.964, -1.768, 18.189], [-15.197, 1.738, 18.136], [-17.264, -1.785, 18.187], [-15.082, -2.954, 18.18], [-17.3, 0.598, 18.169], [-19.407, -2.936, 18.165], [-17.218, -4.138, 18.149], [-19.468, -0.603, 18.194], [-13.022, 0.585, 18.162], [-19.314, -5.311, 18.154], [-21.594, -1.758, 18.114], [-13.731, -0.607, 20.127], [-11.548, -1.785, 20.127], [-13.788, 1.749, 20.127], [-15.857, -1.785, 20.127], [-13.674, -2.963, 20.127], [-15.914, 0.571, 20.127], [-17.982, -2.963, 20.127], [-15.8, -4.141, 20.127], [-18.039, -0.607, 20.127], [-20.108, -4.141, 20.127], [-17.925, -5.319, 20.127], [-20.165, -1.785, 20.127], [-15.167, -0.607, 22.131], [-12.985, -1.785, 22.131], [-15.224, 1.749, 22.131], [-17.293, -1.785, 22.131], [-15.11, -2.963, 22.131], [-17.35, 0.571, 22.131], [-19.418, -2.963, 22.131], [-17.236, -4.141, 22.131], [-19.476, -0.607, 22.131], [-13.042, 0.571, 22.131], [-19.361, -5.319, 22.131], [-21.601, -1.785, 22.131]]}, "structure_relaxed_by_DFT": {"cell_angstrom": [[-4.423, 4.712, 0.0], [-8.502, -4.712, 0.0], [0.0, 0.0, 27.631]], "elements": ["F", "F", "Li", "Li", "F", "F", "F", "F", "F", "F", "Y", "Y", "Y", "Y", "F", "F", "F", "F", "F", "F", "Li", "Li", "F", "F", "F", "F", "Li", "Li", "F", "F", "F", "F", "F", "F", "Y", "Y", "Y", "Y", "F", "F", "F", "F", "F", "F", "Li", "Li", "F", "F", "Co", "Co", "Co", "Co", "Co", "Co", "Co", "Co", "Co", "Co", "Co", "Co", "Co", "Co", "Co", "Co", "Co", "Co", "Co", "Co", "Co", "Co", "Co", "Co", "Co", "Co", "Co", "Co", "Co", "Co", "Co", "Co", "Co", "Co", "Co", "Co", "Co", "Co", "Co", "Co", "Co", "Co", "Co", "Co", "Co", "Co", "Co", "Co"], "positions_angstrom": [[-7.404, -1.295, 5.5], [-5.364, 3.417, 5.5], [-12.363, -0.539, 6.134], [-5.9, -0.539, 6.134], [-2.9, 0.321, 6.428], [-9.362, 0.321, 6.428], [-11.084, -1.735, 6.702], [-4.621, -1.735, 6.702], [-5.528, 1.091, 6.956], [-7.568, -3.621, 6.956], [-8.837, -1.708, 7.017], [-6.797, 3.004, 7.017], [-3.58, 1.52, 8.127], [-10.042, 1.52, 8.127], [-4.878, 3.411, 8.118], [-6.918, -1.301, 8.118], [-9.811, -3.22, 8.408], [-7.771, 1.492, 8.408], [-9.506, -0.545, 8.845], [-3.044, -0.545, 8.845], [-0.343, 0.148, 9.305], [-6.805, 0.148, 9.305], [-5.184, 1.01, 9.685], [-7.224, -3.702, 9.685], [-3.151, 2.58, 10.089], [-5.179, -2.13, 10.091], [-10.003, -1.332, 10.455], [-3.526, -1.338, 10.457], [-7.279, -0.628, 10.948], [-5.274, 4.1, 10.931], [-9.046, -2.63, 11.399], [-7.03, 2.049, 11.402], [-3.377, 0.177, 11.562], [-9.808, 0.187, 11.535], [-4.74, 2.02, 11.633], [-6.747, -2.708, 11.636], [-1.512, 0.563, 12.738], [-7.968, 0.503, 12.764], [-2.834, 2.405, 12.82], [-4.847, -2.363, 12.884], [-5.715, 0.531, 12.989], [-7.758, -4.187, 12.974], [-7.37, -1.51, 13.394], [-5.405, 3.25, 13.373], [-11.274, -0.798, 13.825], [-4.731, -0.782, 13.781], [-3.125, 0.041, 14.162], [-9.574, -0.192, 14.126], [-13.708, -0.608, 16.348], [-11.571, -1.806, 16.433], [-13.818, 1.767, 16.386], [-15.887, -1.785, 16.37], [-13.715, -2.949, 16.344], [-15.933, 0.582, 16.144], [-17.988, -2.933, 16.363], [-15.8, -4.129, 16.402], [-18.085, -0.59, 16.457], [-20.161, -4.113, 16.395], [-17.976, -5.3, 16.159], [-20.177, -1.766, 16.282], [-15.144, -0.532, 18.249], [-12.972, -1.726, 18.338], [-15.188, 1.789, 18.339], [-17.249, -1.744, 18.354], [-15.077, -2.908, 18.334], [-17.288, 0.638, 18.284], [-19.394, -2.898, 18.301], [-17.224, -4.105, 18.281], [-19.451, -0.559, 18.353], [-13.001, 0.621, 18.348], [-19.3, -5.269, 18.306], [-21.567, -1.72, 18.267], [-13.776, -0.602, 20.391], [-11.593, -1.78, 20.391], [-13.833, 1.754, 20.391], [-15.902, -1.78, 20.391], [-13.719, -2.958, 20.391], [-15.959, 0.576, 20.391], [-18.027, -2.958, 20.391], [-15.844, -4.136, 20.391], [-18.084, -0.602, 20.391], [-20.153, -4.136, 20.391], [-17.97, -5.314, 20.391], [-20.21, -1.78, 20.391], [-15.212, -0.602, 22.395], [-13.03, -1.78, 22.395], [-15.269, 1.754, 22.395], [-17.338, -1.78, 22.395], [-15.155, -2.958, 22.395], [-17.395, 0.576, 22.395], [-19.463, -2.958, 22.395], [-17.28, -4.136, 22.395], [-19.52, -0.602, 22.395], [-13.087, 0.576, 22.395], [-19.406, -5.314, 22.395], [-21.646, -1.78, 22.395]]}, "run_times": ["search of a film's placings with PET-MAD (96 atoms): 83 s on 16 vCPUs (AMD EPYC).", "r²SCAN+rVV10 relaxation of a slab, 5 runs (48 to 96 atoms): 73 to 721 s each on 16 vCPUs (AMD EPYC).", "r²SCAN+rVV10 levels of a slab (96 atoms): 169 s on 16 vCPUs (AMD EPYC)."]}